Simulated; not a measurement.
{"material": "amorphous Ge₂₈S₇₂", "family": "selector and phase-change alloys", "design": {"base": "S", "second": "Ge", "second_percent": 28, "third": null, "third_percent": 0, "fourth": null, "fourth_percent": 0}, "nominal_atomic_percent": {"Ge": 28.0, "S": 72.0}, "method": "One cell of this glass, which learned potentials quenched from the melt and DFT then relaxed. One cell's values scatter about the glass's. The melts were cooled under a load, which was chosen to bring six trial glasses near their measured densities. So fast a quench leaves more disorder than a real glass has, and the composition may really crystallise or unmix. VASP then calculated the cells in r²SCAN+rVV10 at one k-point, without spin. A cell counts as relaxed if no force is over 0.15 eV/Å. A learned potential proposes how the ions follow a strain or a field, and directions in which it slides are pinned. That can leave one cell's modulus a fifth too high. The moduli are Voigt's averages, an upper bound. Neighbours are counted within 0.4 Å of the sum of their covalent radii but not across four-membered rings, and their means are over the atoms. The mean bond length averages each kind of bond's median. The formation energy is from the elements' crystals and molecules, whose runs had their own cutoff and k-meshes, with no correction. The electrons' responses are plain r²SCAN's. The spectrum is of independent electrons on a finer mesh, with the empty bands raised by HSE06's shift. Tauc's line is fitted where α is 100,000 to 400,000 per cm. The index is at 1550 nm, from that spectrum alone. The index leaves out the defects' absorption, below the Tauc gap or under 0.25 eV in r²SCAN. A nearly gapless cell's index can be a fifth from the others'.", "check_against_measurements": {"summary": "Against measurements on chalcogenide films and glasses, this method's mean error, and its root-mean-square error in a change, were: density 3% low and 4% (32 cases, and 1 with no value); Young's modulus 14% low and 20% (32 cases); index 7% high and 11% (18 cases); dielectric constant κ 4% high and 24% (8 cases, and 2 with no value); Tauc gap 22% low and 29% (27 cases). Over amorphous materials of all sorts, they were 1% high and 2% for 50 bond lengths, and 1% high and 13% for 53 coordination numbers. Between like materials the Tauc gap did no better than predicting no change. There were too few cases to judge dielectric constant κ. No formation energy or thermal conductivity was compared.", "properties": {"density": {"bar": "met", "least_change_taken_as_resolved": "10%"}, "Young's modulus": {"bar": "missed, with an error in a change of 20%, against a bar of 13% and 44% for predicting no change", "least_change_taken_as_resolved": "22%"}, "refractive index": {"bar": "missed, with an error in a change of 11%, against a bar of 3.5% and 22% for predicting no change", "least_change_taken_as_resolved": "13%"}, "mean bond length": {"bar": "missed, with an error in a change of 2.7% among films, against a bar of 2% and 22% for predicting no change", "least_change_taken_as_resolved": "4%"}, "mean coordination number": {"bar": "missed, with an error in a change of 13% (15% among films), against a bar of 10% and 69% for predicting no change", "least_change_taken_as_resolved": "17%"}}, "failed": {"Tauc gap, between like materials": "an error in a change of 29%, against a bar of 9% and 24% for predicting no change"}}, "atoms_in_the_cell": {"Ge": 28, "S": 72}, "density_g_per_cm3": 2.462, "youngs_modulus_gpa": 10.856, "mean_coordination": 2.56, "mean_bond_length_angstrom": 2.213, "formation_energy_ev_per_atom": -0.243, "static_dielectric_constant": 5.244, "refractive_index": 1.981, "tauc_gap_ev": 2.427, "bulk_modulus_gpa": 7.962, "shear_modulus_gpa": 4.265, "electronic_dielectric_constant": 3.937, "hse06_gap_between_levels_at_gamma_ev": 2.482, "failures": [], "structure_from_the_learned_potential": {"cubic_cell_side_angstrom": 14.171, "positions_angstrom": {"Ge": [[2.028, 3.049, 2.002], [13.054, 2.092, 4.662], [11.756, 9.793, 4.645], [13.306, 12.804, 4.83], [0.103, 10.456, 2.468], [3.925, 11.783, 8.804], [2.597, 2.474, 5.201], [7.495, 2.557, 9.962], [4.831, 6.062, 8.375], [11.805, 7.363, 6.917], [5.937, 8.31, 1.218], [9.875, 6.97, 4.002], [5.477, 0.03, 10.501], [1.396, 5.056, 13.77], [4.606, 2.362, 8.191], [12.194, 0.486, 7.663], [1.15, 12.341, 14.039], [3.477, 10.594, 1.61], [7.845, 5.374, 9.991], [8.152, 5.589, 1.324], [12.925, 3.649, 1.345], [2.42, 6.508, 10.989], [5.877, 9.412, 3.8], [2.504, 12.774, 11.586], [5.025, 9.259, 7.095], [10.982, 10.917, 11.423], [11.843, 13.832, 10.386], [9.946, 8.122, 9.914]], "S": [[6.783, 2.24, 7.856], [12.732, 8.911, 2.849], [8.531, 13.997, 5.237], [11.383, 1.888, 6.156], [6.786, 13.806, 2.695], [6.742, 6.695, 14.136], [4.417, 11.069, 3.583], [4.528, 6.851, 10.435], [13.436, 11.869, 0.924], [6.802, 9.493, 5.792], [8.274, 3.823, 14.118], [6.746, 13.217, 4.691], [4.382, 10.067, 10.166], [9.677, 9.083, 4.618], [11.025, 0.016, 12.435], [4.713, 9.684, 14.143], [11.462, 3.213, 13.865], [6.299, 4.135, 10.996], [9.741, 2.611, 0.666], [7.529, 0.675, 11.118], [6.027, 9.516, 9.071], [11.642, 6.127, 5.069], [2.087, 12.842, 9.417], [3.281, 4.539, 4.668], [13.751, 13.229, 6.949], [4.845, 7.58, 3.033], [3.725, 1.113, 6.548], [3.147, 3.792, 0.242], [9.829, 12.504, 12.535], [2.371, 6.944, 13.17], [1.725, 4.852, 3.365], [11.311, 11.945, 4.401], [11.961, 3.552, 3.339], [7.482, 9.526, 2.26], [0.511, 2.752, 6.03], [9.373, 3.739, 9.721], [0.802, 6.653, 7.522], [11.942, 7.915, 10.914], [13.128, 6.148, 8.241], [7.422, 4.774, 3.282], [12.817, 11.834, 10.599], [1.117, 14.131, 12.697], [2.903, 1.436, 3.24], [10.403, 13.771, 8.659], [0.971, 8.107, 10.423], [0.795, 11.398, 4.362], [2.857, 12.69, 1.251], [3.55, 10.906, 6.808], [7.814, 6.291, 4.586], [6.99, 5.957, 7.985], [0.217, 4.356, 12.006], [13.966, 5.619, 1.076], [8.409, 7.125, 11.199], [12.708, 9.372, 6.614], [1.75, 9.185, 1.734], [0.262, 2.093, 1.019], [3.522, 4.295, 8.002], [8.459, 1.773, 4.272], [4.037, 1.699, 10.231], [6.675, 1.595, 3.278], [13.204, 1.206, 9.549], [1.729, 4.382, 10.619], [4.651, 13.065, 12.204], [13.454, 0.324, 3.412], [9.502, 10.289, 9.871], [1.832, 10.856, 12.519], [1.234, 8.469, 8.447], [4.034, 7.31, 6.698], [10.105, 6.576, 1.8], [5.713, 13.084, 8.592], [11.456, 9.058, 12.57], [9.798, 7.245, 7.885]]}}, "structure_relaxed_by_dft": {"cubic_cell_side_angstrom": 14.308, "positions_angstrom": {"Ge": [[2.095, 3.049, 2.042], [13.197, 2.109, 4.694], [11.853, 9.916, 4.729], [13.458, 12.945, 4.883], [0.124, 10.567, 2.543], [3.967, 11.888, 8.918], [2.621, 2.476, 5.244], [7.457, 2.632, 10.04], [4.809, 6.121, 8.436], [11.9, 7.423, 6.956], [5.978, 8.38, 1.277], [9.973, 7.099, 4.022], [5.459, 0.063, 10.567], [1.462, 5.054, 13.936], [4.557, 2.414, 8.269], [12.387, 0.511, 7.718], [1.191, 12.421, 14.202], [3.508, 10.669, 1.681], [7.837, 5.456, 10.045], [8.291, 5.733, 1.323], [13.116, 3.664, 1.387], [2.444, 6.563, 11.14], [5.908, 9.474, 3.876], [2.518, 12.878, 11.713], [5.021, 9.316, 7.18], [11.113, 10.99, 11.362], [12.028, 13.938, 10.432], [10.021, 8.159, 9.914]], "S": [[6.735, 2.31, 7.934], [12.866, 9.044, 2.937], [8.612, 14.166, 5.404], [11.542, 1.902, 6.212], [6.834, 13.941, 2.84], [6.835, 6.825, 14.284], [4.434, 11.132, 3.663], [4.522, 6.96, 10.483], [13.61, 11.957, 0.961], [6.811, 9.572, 5.885], [8.517, 4.02, 14.189], [6.914, 13.273, 4.821], [4.468, 10.192, 10.289], [9.756, 9.223, 4.636], [11.162, 14.235, 12.473], [4.719, 9.738, 0.03], [11.657, 3.15, 14.048], [6.28, 4.229, 11.078], [9.884, 2.748, 0.692], [7.512, 0.734, 11.181], [6.054, 9.585, 9.148], [11.764, 6.25, 5.063], [2.097, 12.922, 9.541], [3.348, 4.52, 4.691], [13.953, 13.401, 6.989], [4.896, 7.626, 3.096], [3.731, 1.125, 6.627], [3.223, 3.793, 0.278], [9.894, 12.614, 12.363], [2.458, 6.948, 13.343], [1.77, 4.836, 3.415], [11.446, 12.084, 4.503], [12.116, 3.583, 3.37], [7.504, 9.628, 2.328], [0.528, 2.798, 6.038], [9.348, 3.796, 9.784], [0.805, 6.773, 7.603], [12.02, 7.945, 10.907], [13.264, 6.199, 8.248], [7.592, 4.854, 3.261], [12.975, 11.904, 10.58], [1.125, 14.218, 12.853], [2.929, 1.409, 3.288], [10.585, 13.928, 8.705], [0.975, 8.153, 10.583], [0.817, 11.532, 4.427], [2.901, 12.77, 1.285], [3.534, 10.968, 6.942], [7.932, 6.371, 4.594], [6.978, 6.043, 8.038], [0.278, 4.371, 12.166], [14.176, 5.638, 1.12], [8.456, 7.216, 11.226], [12.765, 9.462, 6.72], [1.761, 9.276, 1.801], [0.312, 2.096, 1.06], [3.478, 4.359, 8.074], [8.425, 1.82, 4.451], [4.012, 1.739, 10.324], [6.659, 1.58, 3.504], [13.426, 1.173, 9.622], [1.769, 4.441, 10.758], [4.672, 13.217, 12.291], [13.574, 0.324, 3.444], [9.631, 10.347, 9.804], [1.877, 10.948, 12.663], [1.244, 8.531, 8.61], [4.026, 7.367, 6.74], [10.229, 6.75, 1.816], [5.718, 13.237, 8.663], [11.562, 9.126, 12.541], [9.874, 7.234, 7.894]]}}, "run_times": ["melt and quench on a learned NEP in LAMMPS, and an anneal on PET-MAD-S 1.6, 6 runs (100 atoms): 797 to 855 s each on 4 vCPUs (Intel Xeon).", "r²SCAN+rVV10 relaxation in VASP, 6 runs (100 atoms): 388 to 2,628 s each on 16 vCPUs (AMD EPYC, Intel Xeon).", "r²SCAN response to a field in VASP, 4 runs (100 atoms): 1,295 to 2,359 s each on 16 vCPUs (AMD EPYC, Intel Xeon).", "r²SCAN+rVV10 force constants in VASP, 4 runs (100 atoms): 605 to 999 s each on 16 vCPUs (AMD EPYC, Intel Xeon).", "r²SCAN+rVV10 elastic constants in VASP, 6 runs (100 atoms): 719 to 1,382 s each on 16 vCPUs (AMD EPYC, Intel Xeon).", "HSE06 levels in VASP, 4 runs (100 atoms): 174 to 309 s each on 16 vCPUs (AMD EPYC, Intel Xeon).", "r²SCAN optical spectrum in VASP, 4 runs (100 atoms): 606 to 747 s each on 16 vCPUs (AMD EPYC)."]}